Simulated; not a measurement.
{"formula": "RbCuCl3", "space_group": "C2/c", "property": "altermagnetism and spin splitting", "method": {"name": "r²SCAN+U+rVV10 (U = 3 eV on Cu)", "program": "dft", "known_error": "Its classing of a given order agreed with a second analysis for all 137 antiferromagnets in our tests, so it is as sure as the calculated order and structure."}, "notes": ["These values belong to the calculated collinear order, which may well not be the real one, and another order would have others.", "The remaining notes are on the crystal's structure and ground state.", "In our tests on five chlorides and bromides, the gap in r²SCAN with a U was up to 1.5 eV too narrow.", "r²SCAN+U+rVV10 can choose the wrong magnetic order, or give one to a crystal that really has none."], "structure": {"cell": {"a": 11.936, "b": 6.847, "c": 12.111, "beta": 90.8}, "sites": [["Rb", "8f", 0.1665, 0.4798, 0.3733], ["Cu", "4a", 0, 0, 0], ["Cu", "4e", 0, 0.9582, 0.25], ["Cl", "8f", 0.075, 0.2036, 0.1379], ["Cl", "8f", 0.0845, 0.2753, 0.6433], ["Cl", "8f", 0.1644, 0.0179, 0.9054]], "relaxed_in": "r²SCAN+U+rVV10 (U = 3 eV on Cu)", "starting_structure": "a calculated one from the Materials Project"}, "values": {"is_altermagnet": false, "largest_spin_moment_within_a_sphere_μB": 0.59, "best_other_order_less_best_altermagnet_meV_per_magnetic_atom": -6.7}, "ground_state": {"method": "r²SCAN+U+rVV10", "program": "dft", "energy_above_hull_meV_per_atom": 0, "magnetic_order": "antiferromagnetic"}, "notes_on_the_results": {"notes": ["In the calculated order, spins are parallel out to 6.08 Å, and opposed in all of the Cu1–Cu1 pairs at 6.85 Å and in all of the Cu2–Cu2 pairs at 6.85 Å. An element's sites are numbered as they come in the structure. The real crystal's pattern can be another.", "It isn't an altermagnet, since a translation takes one spin's atoms to the other's, which makes the two spins' bands the same at every k-point. Of the orders that were searched, the best altermagnet lies 6.7 meV per Cu higher. That compares the best order of each sort on the structure and k-points of the search's rougher runs, and so leaves out what each gains by relaxing."]}}